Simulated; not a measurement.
{"formula": "HgCd2O3", "space_group": "R-3m", "property": "point defect", "of": {"defect": "N on O's site", "site": ["O", "6c", 0, 0, 0.0736]}, "method": {"name": "HSE06 supercell at one k-point, with the atoms held where r²SCAN left them after a search in PBEsol, and corrected for its size", "program": "VASP 6.6.1, with our DFT code for the band gap and the permittivities, and pydefect 0.10.1 for the correction", "known_error": "Only two deep acceptors' levels were checked, which were 0.06 and 0.13 eV deeper than measured."}, "notes": ["The remaining notes are on the crystal's structure and ground state.", "The gap of an oxide of Zn, Cd, In or tetravalent Sn in r²SCAN is often half the real one."], "values": {"host_band_gap_eV": 1.31, "stable_charges": [1, 0], "further_charges_may_be_stable": true, "transition_levels": [{"charges": "+1/0", "above_valence_band_eV": 0.4, "below_conduction_band_eV": 0.91}]}, "structure": {"cell": {"a": 3.42, "c": 26.827}, "sites": [["Hg", "3a", 0, 0, 0], ["Cd", "6c", 0, 0, 0.2161], ["O", "3b", 0, 0, 0.5], ["O", "6c", 0, 0, 0.0736]], "relaxed_in": "r²SCAN", "starting_structure": "a calculated one from the Alexandria database"}, "ground_state": {"method": "r²SCAN", "program": "our DFT code", "energy_above_hull_meV_per_atom": 7, "magnetic_order": "none"}, "notes_on_the_results": {"notes": ["Charges from +1 to −1 were calculated, in a supercell of 54 atoms whose images lie 10.3 Å apart. There, at one mean-value k-point, away from Γ, VASP relaxed ten defect structures with PBEsol, and then, with r²SCAN, the best at each charge that the defect held. A relaxation stops, often at its first step in the second functional, once it is predicted to gain under 4 meV more in the first or 8 meV in the second, and that gain is counted. One that runs out of steps may have up to 50 meV left. The size correction (after Kumagai and Oba) uses a static permittivity of 11.8 to 12.6 by axis. Of two sites it is on the one that is lowest at a charge of −1, by 0.38 eV in PBEsol. Its other charges were started only there, and on another site its levels may differ.", "VASP then ran HSE06 on three of the defect's structures and on the perfect cell, with the atoms held. Those are the states that were stable in r²SCAN or might become so, and the hybrid hasn't tested any other charge. The valence-band top is the perfect cell's highest level, moved by r²SCAN's step from its k-point to the true top, and the gap of 1.3 eV is HSE06's by our DFT code. These values leave out spin–orbit coupling, which widens the ground state's gap by 0.03 eV.", "As the Fermi level rises through the gap, the defect's charge goes from +1 to 0. (+1/0) lies 0.40 eV above the valence-band top and 0.91 eV below the conduction-band bottom. No negative state was found to be stable in the gap (though the crossing (0/−1) lies only 0.03 eV inside the conduction band).", "Counting from the valence-band top, the study from r²SCAN's energies, in the same gap, has (+1/0) at 0.67 eV.", "At a charge of 0, with one unpaired electron and 69% of the atoms' spin on one N, it has 1 Hg at 2.01 Å and 3 Cd at 2.28 to 2.31 Å, where O had 1 Hg at 1.98 Å and 3 Cd at 2.30 Å. At a charge of +1, with two unpaired electrons and 61% of the atoms' spin on one N, it has 1 Hg at 2.02 Å and 3 Cd at 2.32 to 2.34 Å, where O had 1 Hg at 1.98 Å and 3 Cd at 2.30 Å.", "By a count of its electrons this N is a single acceptor, with a closed shell at a charge of −1. That misses being stable by no more than this method can err, so it may well be stable. Each charge's spin was chosen at a k-point that splits degenerate levels, and in PBEsol unless another came close there, so a higher one may be the true one. Only the nearest neighbours are listed, so longer bonds may be left out."]}, "run_times": {"this_property": ["Our DFT code, r²SCAN single point (6 atoms, 98 k-points): 15 s on 4 vCPUs (Intel Xeon).", "Our DFT code, HSE06 single point with band energies, 2 runs (6 atoms, 169 k-points): 24 s (bands at 1 k-point) and 40 s (bands at 3 k-points) on 16 vCPUs (AMD EPYC).", "Our DFT code, r²SCAN single point with band energies (6 atoms, 432 k-points, bands at 4 k-points): 6 s on 4 vCPUs (AMD EPYC).", "Our DFT code, r²SCAN DFPT Γ-point phonons, permittivity and Born charges with their ground state (6 atoms, 512 k-points, 1,352-point k-mesh for the density and further k-points of its own for the field's response): 15 min on 4 vCPUs (Intel Xeon Platinum 8488C).", "pydefect, finite-size charge corrections, 12 runs: 2 to 3 s each on 4 vCPUs, summing to 25 s.", "Its runs, timed or not, include those on the perfect crystal, and the semilocal search for the defect's structures."]}}